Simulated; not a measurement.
{"formula": "CdS", "space_group": "P6_3mc", "property": "a dopant's or impurity's charge states, levels and formation energy", "of": {"defect": "Ge on Cd's site"}, "series": ["Guests on Cd's site in CdS (P6_3mc)", "Ge on Cd's site in different crystals"], "results": {"r²SCAN+rVV10": {"method": {"name": "r²SCAN+rVV10 supercell at one k-point, searched from several starting structures in PBEsol, corrected for its size, and set against HSE06's band edges, with the energies of the states that are stable or nearly so from a larger supercell of 96 atoms", "program": "VASP 6.6.1 for the supercells and the alignment of the band edges, and our DFT code for the host's permittivities, gap in HSE06 and competing phases, with our own scripts for the search, the relaxations and the size correction", "known_error": "As it's run here, against 16 measured levels of s and p elements on a site (12 in Si or Ge), this method was 0.09 eV off on average, or 7% of the gap (34% at worst), where guessing mid-gap is 31% off. That passed our mark. It gave no value for 2 more. The tests of the method as it's run here weren't blind: the calculation, and our rules for which values count, were refined after results on those cases had been seen, though nothing was fitted to them. Formation energies were checked only for 8 interstitial 3d metals in Si, and were 0.43 eV (16%) from measured ones on average, and mostly too low.", "formation_energies": "They are VASP's, all raised by 0.03 eV, which is our DFT code's difference from it on single points at a charge of +2, each with its own elements. That is because VASP's PAW files here are lighter."}, "values": {"host_band_gap_in_HSE06_eV": 2.23, "stable_charges": [2, 1, 0], "further_charges_may_be_stable": true, "transition_levels": [{"charges": "+2/+1", "above_valence_band_eV": 1.4, "below_conduction_band_eV": 0.82}, {"charges": "+1/0", "above_valence_band_eV": 1.42, "below_conduction_band_eV": 0.81}], "formation_energy_with_fermi_level_at_valence_band_top_eV": {"+2": -1.72, "+1": -0.31, "0": 1.1}, "formation_energy_with_fermi_level_in_mid_gap_eV": 0.51, "growth_for_these_energies": {"favours_the_defect": "most", "chemical_potentials_from_elements_at_0_K_eV": {"Ge": 0.0, "Cd": -0.9}, "in_equilibrium_with": ["elemental Ge", "solid Cd₄GeS₆ from the Materials Project"]}, "unpaired_electrons": {"+2": 0, "+1": 1, "0": 0}}, "bader_charges": {"method": "Bader's partition of r²SCAN+rVV10's density in our DFT code, on VASP's structures and spins, in units of e. They are usually much smaller than formal charges.", "by_the_cell's_charge": {"+2": {"guest": 1.46, "atom_that_it_replaces": 0.94, "nearest_neighbours": [{"element": "S", "count": 4, "mean_charge": -0.85, "in_the_perfect_crystal": -0.94}]}, "+1": {"guest": 1.1, "atom_that_it_replaces": 0.94, "nearest_neighbours": [{"element": "S", "count": 4, "mean_charge": -0.87, "in_the_perfect_crystal": -0.94}]}, "0": {"guest": 0.91, "atom_that_it_replaces": 0.94, "nearest_neighbours": [{"element": "S", "count": 4, "mean_charge": -0.93, "in_the_perfect_crystal": -0.94}]}}}, "second_code": {"method": "Our DFT code repeated the stable states in r²SCAN+rVV10 as single points on VASP's structures and spins, with its own PAW files and its own energies of the elements. It then searched each for a lower electronic state, with the spin free and the atoms held. The structures, the band edges, any change in a larger supercell and any hydrogen-like estimate are taken from the first calculation, so those aren't checked.", "levels_above_valence_band": {"(+2/+1)": {"VASP_eV": 1.4, "dft_eV": 1.42, "difference_as_percent_of_the_gap": 0.7}, "(+1/0)": {"VASP_eV": 1.42, "dft_eV": 1.42, "difference_as_percent_of_the_gap": 0.2}}, "formation_energy_from_the_elements_in_mid_gap": {"VASP_eV": 1.38, "dft_eV": 1.41, "difference_as_percent": 2.2}, "search_by_charge": {"+2": "It found no state more than 0.05 eV lower.", "+1": "It found no state more than 0.05 eV lower.", "0": "It found no state more than 0.05 eV lower."}}, "g0w0": {"method": "Our DFT code ran G₀W₀ from r²SCAN, without spin–orbit coupling, on the host's own cell, with a k-mesh of 4×4×3, and on the defect's closed shells, with the supercell's 48 sites and one k-point. A closed shell's quasiparticle gives the level with the atoms held, and our own code corrects that for the cell's size, taking its charge as a point. VASP's energy of the relaxation that follows is added where an electron leaves, and subtracted where one arrives. A level that takes several electrons at once is the mean of its steps. These levels weren't converged in the cell's size or checked against measurements, and a d or f level can depend strongly on the functional from which G₀W₀ starts.", "host's_gap_eV": 2.5, "levels": {"(+2/+1)": {"r²SCAN+rVV10's_level_as_percent_of_HSE06's_gap": 63, "G₀W₀'s_level_above_its_valence_band_eV": 1.7, "as_percent_of_its_gap": 68, "steps": [{"from_charge": 2, "to_charge": 1, "G₀W₀'s_level_with_the_atoms_held_eV": 2.3, "r²SCAN+rVV10's_relaxation_energy_eV": 0.6, "change_in_a_larger_supercell_eV": -0.01}]}, "(+1/0)": {"r²SCAN+rVV10's_level_as_percent_of_HSE06's_gap": 64, "G₀W₀'s_level_above_its_valence_band_eV": 1.63, "as_percent_of_its_gap": 65, "steps": [{"from_charge": 0, "to_charge": 1, "G₀W₀'s_level_with_the_atoms_held_eV": 1.1, "r²SCAN+rVV10's_relaxation_energy_eV": 0.55, "change_in_a_larger_supercell_eV": -0.02}]}}}}, "HSE06": {"method": {"name": "HSE06 supercell at one k-point, with the atoms relaxed from where r²SCAN+rVV10 left them after a search in PBEsol, and corrected for its size, with r²SCAN+rVV10's changes of energy in a larger supercell of 96 atoms", "program": "Our DFT code, after the semilocal runs in VASP 6.6.1, with our own scripts for the search, the relaxations and the size correction", "known_error": "As it's run here, against 18 measured levels of s and p elements on a site (13 in Si or Ge), this method was 0.08 eV off on average, or 9% of the gap (36% at worst), and mostly too high, where guessing mid-gap is 32% off. That passed our mark. The tests of the method as it's run here weren't blind: the calculation, and our rules for which values count, were refined after results on those cases had been seen, though nothing was fitted to them."}, "values": {"host_band_gap_eV": 2.23, "stable_charges": [2, 0], "further_charges_may_be_stable": true, "transition_levels": [{"charges": "+2/0", "above_valence_band_eV": 1.5, "below_conduction_band_eV": 0.73}]}}, "DD-RSH-CAM": {"method": {"name": "DD-RSH-CAM supercell at one k-point, with the atoms relaxed from where r²SCAN+rVV10 left them after a search in PBEsol, and corrected for its size, with r²SCAN+rVV10's changes of energy in a larger supercell of 96 atoms", "program": "Our DFT code, after the semilocal runs in VASP 6.6.1, with our own scripts for the search, the relaxations and the size correction", "known_error": "As it's run here, against 16 measured levels of s and p elements on a site (13 in Si or Ge), this method was 0.10 eV off on average, or 10% of the gap (42% at worst), and mostly too high, where guessing mid-gap is 31% off. That passed our mark. It gave no value for 2 more. The tests of the method as it's run here weren't blind: the calculation, and our rules for which values count, were refined after results on those cases had been seen, though nothing was fitted to them."}, "values": {"host_band_gap_eV": 2.81, "stable_charges": [2, 0], "further_charges_may_be_stable": true, "transition_levels": [{"charges": "+2/0", "above_valence_band_eV": 1.99, "below_conduction_band_eV": 0.82}]}}}, "formation_energy_from_the_elements_in_mid_gap": {"about": "The guest comes from its element at 0 K, and any atom that it replaces returns to its own, so no compound limits their chemical potentials. The Fermi level is in the middle of HSE06's gap, and each method has its own lowest charge there. The elements have r²SCAN's structures and magnetic orders in each method, but for weak moments and moves worth under 0.05 eV, and any change that r²SCAN found in a larger supercell is added in each. Unless it's noted otherwise, the r²SCAN and rev-vdW-DF2 values are VASP's, shifted by our DFT code's difference from it on single points in r²SCAN. The HSE06 value comes from the same code and supercells as its levels, with no dispersion forces. The rev-vdW-DF2 value comes from single points in VASP on r²SCAN's structures and spins, at each charge within 0.5 eV of the lowest in r²SCAN. HSE06's and rev-vdW-DF2's formation energies haven't been checked against measurements.", "r²SCAN+rVV10": {"program": "VASP, shifted towards our DFT code", "charge": 2, "energy_eV": 1.41}, "HSE06": {"program": "our DFT code", "charge": 2, "energy_eV": 1.24, "by_charge_with_fermi_level_at_valence_band_top_eV": {"+2": -0.99, "0": 2.01}}, "rev-vdW-DF2": {"program": "VASP, shifted towards our DFT code", "charge": 2, "energy_eV": 1.17}, "agreement": {"on_the_sign": "they agree", "spread_eV": 0.24, "spread_as_percent_of_the_mean_size": 19}}, "explaining_quantities": {"about": "These are for the first supercell, and the charges that came out stable, except those whose energy is only an estimate. Each functional relaxes from the last one's structure, and stops once it's predicted to gain under 8 meV more (16 in r²SCAN, after its first step), so distances may be a few hundredths of an Å off its own minimum, or still the last one's. One k-point can split bonds that should be equal, by as much as 6% for a soft centre in a narrow gap, and so a splitting of that size doesn't show a real distortion. A guest's move off its site may be false too. Orbitals are Kohn–Sham ones at the supercell's one k-point, which misses the band edges, and count from that functional's own valence-band top with no correction for the cell's charge, so they aren't transition levels. The nearest atoms needn't all be bonded.", "host_band_edges_on_r²SCAN+rVV10's_structure_with_the_mean_potentials_aligned": {"r²SCAN+rVV10": {"valence_band_top_eV": 0.0, "conduction_band_bottom_eV": 1.6}, "HSE06": {"valence_band_top_eV": -0.38, "conduction_band_bottom_eV": 1.85}}, "host_static_permittivity_in_r²SCAN_principal_values": [8.5, 8.5, 9.1], "r²SCAN+rVV10": {"moments_and_shares": "within VASP's atomic spheres", "nearest_atoms_of_the_replaced_atom_Å": {"S": [2.53, 2.53, 2.53, 2.54]}, "by_charge": {"+2": {"nearest_atoms_Å": {"S": [2.25, 2.25, 2.26, 2.26]}, "guest_off_its_site_Å": 0.01, "largest_move_of_a_host_atom_Å": 0.28, "the_cell's_moment_μB": 0, "highest_filled_orbital": {"eV": -0.31, "percent_on_the_guest": 0}, "lowest_empty_orbital": {"eV": 1.92, "percent_on_the_guest": 24}}, "+1": {"no_atom_moved_in_this_functional": true, "nearest_atoms_Å": {"S": [2.43, 2.44, 2.44, 2.44]}, "guest_off_its_site_Å": 0.02, "largest_move_of_a_host_atom_Å": 0.11, "the_cell's_moment_μB": 1, "moment_on_the_guest_μB": 0.18, "highest_filled_orbital": {"eV": 0.99, "percent_on_the_guest": 28}, "lowest_empty_orbital": {"eV": 1.5, "percent_on_the_guest": 28}}, "0": {"no_atom_moved_in_this_functional": true, "nearest_atoms_Å": {"S": [2.58, 2.59, 2.59, 2.6]}, "guest_off_its_site_Å": 0.04, "largest_move_of_a_host_atom_Å": 0.11, "the_cell's_moment_μB": 0, "highest_filled_orbital": {"eV": 0.92, "percent_on_the_guest": 25}, "lowest_empty_orbital": {"eV": 2.6, "percent_on_the_guest": 2}}}}, "HSE06": {"moments_and_shares": "Hirshfeld's and Voronoi's, in our DFT code", "nearest_atoms_of_the_replaced_atom_Å": {"S": [2.53, 2.53, 2.53, 2.54]}, "by_charge": {"+2": {"nearest_atoms_Å": {"S": [2.25, 2.26, 2.26, 2.26]}, "guest_off_its_site_Å": 0.01, "largest_move_of_a_host_atom_Å": 0.28, "the_cell's_moment_μB": 0, "highest_filled_orbital": {"eV": -0.32, "percent_on_the_guest": 0}, "lowest_empty_orbital": {"eV": 2.65, "percent_on_the_guest": 14}}, "0": {"no_atom_moved_in_this_functional": true, "nearest_atoms_Å": {"S": [2.58, 2.59, 2.59, 2.6]}, "guest_off_its_site_Å": 0.04, "largest_move_of_a_host_atom_Å": 0.11, "the_cell's_moment_μB": 0, "highest_filled_orbital": {"eV": 1.06, "percent_on_the_guest": 18}, "lowest_empty_orbital": {"eV": 3.24, "percent_on_the_guest": 2}}}}, "DD-RSH-CAM": {"moments_and_shares": "Hirshfeld's and Voronoi's, in our DFT code", "nearest_atoms_of_the_replaced_atom_Å": {"S": [2.53, 2.53, 2.53, 2.54]}, "by_charge": {"+2": {"nearest_atoms_Å": {"S": [2.24, 2.24, 2.24, 2.25]}, "guest_off_its_site_Å": 0.01, "largest_move_of_a_host_atom_Å": 0.29, "the_cell's_moment_μB": 0, "highest_filled_orbital": {"eV": -0.33, "percent_on_the_guest": 0}, "lowest_empty_orbital": {"eV": 3.34, "percent_on_the_guest": 12}}, "0": {"no_atom_moved_in_this_functional": true, "nearest_atoms_Å": {"S": [2.58, 2.59, 2.59, 2.6]}, "guest_off_its_site_Å": 0.04, "largest_move_of_a_host_atom_Å": 0.11, "the_cell's_moment_μB": 0, "highest_filled_orbital": {"eV": 1.22, "percent_on_the_guest": 19}, "lowest_empty_orbital": {"eV": 3.87, "percent_on_the_guest": 2}}}}}, "structure": {"host": {"relaxed_in": "r²SCAN+rVV10", "relaxed_by": "our DFT code", "cell": {"a": 4.144, "c": 6.736}, "sites": [["Cd", "2b", "1/3", "2/3", 0], ["S", "2b", "1/3", "2/3", 0.3768]], "starting_structure": "a measured one from the Crystallography Open Database"}, "defect_in_r²SCAN+rVV10": {"supercell_vectors_Å": [[8.287, 0.0, -6.736], [-4.144, 7.177, -6.736], [4.144, 7.177, 6.736]], "the_16_nearest_atoms_from_the_guest_by_charge_Å": {"+2": [["S", -1.85, -1.06, -0.74], ["S", 1.83, -1.08, -0.74], ["S", 0.0, 2.13, -0.74], ["S", 0.01, 0.01, 2.26], ["Cd", -2.09, -1.22, 3.32], ["Cd", -0.01, 2.45, 3.32], ["Cd", 2.14, -1.2, 3.32], ["Cd", -2.03, -1.16, -3.42], ["Cd", 0.02, 2.36, -3.41], ["Cd", 2.05, -1.18, -3.41], ["Cd", 2.12, 3.57, 0.06], ["Cd", -4.16, 0.05, 0.06], ["Cd", 4.16, 0.05, -0.01], ["Cd", 2.03, -3.63, 0.06], ["Cd", -2.13, 3.58, -0.01], ["Cd", -2.04, -3.64, -0.01]], "+1": [["S", 2.0, -1.15, -0.79], ["S", 0.03, 0.01, 2.44], ["S", -2.0, -1.15, -0.79], ["S", 0.01, 2.31, -0.79], ["Cd", -2.07, -1.2, 3.35], ["Cd", -2.04, -1.17, -3.38], ["Cd", 2.08, -1.18, -3.38], ["Cd", 0.02, 2.44, 3.35], ["Cd", 0.04, 2.4, -3.39], ["Cd", 2.13, -1.19, 3.35], ["Cd", -2.1, 3.59, 0.0], ["Cd", 2.11, 3.59, 0.03], ["Cd", -4.17, 0.02, 0.02], ["Cd", 2.06, -3.62, 0.03], ["Cd", 4.17, 0.03, 0.01], ["Cd", -2.06, -3.63, 0.0]], "0": [["S", 0.05, 0.01, 2.58], ["S", 2.14, -1.21, -0.81], ["S", 0.04, 2.46, -0.83], ["S", -2.14, -1.24, -0.83], ["Cd", -2.04, -1.18, 3.36], ["Cd", -2.05, -1.18, -3.36], ["Cd", 2.12, -1.18, -3.34], ["Cd", 0.04, 2.42, 3.36], ["Cd", 0.06, 2.43, -3.36], ["S", 0.04, 0.02, -4.16], ["Cd", 2.13, -1.19, 3.37], ["Cd", -2.06, 3.61, -0.01], ["Cd", -4.17, 0.0, 0.01], ["Cd", -2.08, -3.62, 0.0], ["Cd", 2.11, -3.61, 0.01], ["Cd", 2.12, 3.62, 0.01]]}}}, "notes": {"on all the methods": ["Charges from +2 to 0 were calculated, in a supercell of 48 atoms whose images lie 10.7 Å apart. There, at one mean-value k-point, away from Γ, VASP relaxed 25 defect structures with PBEsol, and then, with r²SCAN+rVV10, the best at each charge that the defect held. A relaxation stops, often at its first step in the second functional, once it is predicted to gain under 4 meV more in the first or 8 meV in the second (16 after its first step), and that gain is counted. One that runs out of steps may have up to 50 meV left. The size correction (after Kumagai and Oba) uses a static permittivity of 8.5 to 9.1 by axis. Of the structures in PBEsol, 12 began from random distortions, at charges of +2, +1 and 0. Where PBEsol left other forms near the best there, the lowest few were relaxed in r²SCAN+rVV10 too. Last, two in PBEsol began from the best structure of a nearby charge. That stage found no clearly lower state that is counted.", "No run was made at a negative charge, since the search stops where PBEsol shows no level of the defect's own for more electrons, so such a state isn't ruled out.", "Only the nearest neighbours are listed, so longer bonds may be left out.", "Every value leaves out spin–orbit coupling, which in r²SCAN+rVV10 hardly changes the host's gap.", "The host was relaxed with its symmetry kept. On a coarser k-mesh that both codes took, VASP's gap with the supercell's PAW files differs from our DFT code's in HSE06 by −0.007 eV (−0.3%), and in DD-RSH-CAM by +0.011 eV (+0.4%).", "DD-RSH-CAM's share of exact exchange comes from the electronic permittivity in r²SCAN, and wasn't made self-consistent. Fitted to the screening in the random-phase approximation on r²SCAN's bands, its inverse range is 1.25 Å⁻¹.", "The search can still miss a lower structure. In 91 settled defects of a random sample, twelve further random starting structures at each charge that they held lowered the least energy at some Fermi level by over 0.1 eV in 11, in r²SCAN's first supercell. The median of those falls was 0.4 eV (17% of the gap), and the largest 1.9 eV. Counting unstable charges too, 27 of 424 states fell by over 0.1 eV. This record's values include no such further random structures.", "To scale any error here, 0.1 eV is 4.5% of this crystal's gap in HSE06. The tests and other runs of ours that the methods' notes cite mostly used earlier builds of the programs."], "on r²SCAN+rVV10": ["Aligned by the mean electrostatic potential, HSE06's valence-band top lies 0.38 eV below r²SCAN+rVV10's, and its conduction-band bottom 0.26 eV above r²SCAN+rVV10's, whose gap is 1.60 eV with the supercell's settings. Unless it is said below, a deep level stays put while those edges move, so its depth changes by that edge's shift.", "With r²SCAN+rVV10, VASP also relaxed the states that are stable or nearly so in a larger supercell, of 96 atoms whose images lie 13.5 Å apart, and corrected them likewise. That changed their energies by +0.01 eV at +2, +0.01 eV at +1 and −0.02 eV at 0. The results include those changes, while the structures and the relaxation that follows a capture are the first cell's. Any other charge takes the change of the nearest one that was repeated. Counting from the valence-band top, the first cell alone gave (+2/+1) at 1.41 eV; (+1/0) at 1.44 eV.", "At a charge of +2, it has 4 S at 2.26 Å, where Cd had 4 S at 2.53 Å. At a charge of +1, with one unpaired electron and 89% of the atoms' spin on one Ge and four S, it has 4 S at 2.44 Å, where Cd had 4 S at 2.53 Å. At a charge of 0, it has 4 S at 2.58 to 2.60 Å, where Cd had 4 S at 2.53 Å.", "At a charge of +1 the defect can capture a hole from the valence-band top, which frees 1.40 eV. The atoms then move, by 2.8 amu^½ Å in mass-weighted distance, and give 0.82 eV to phonons, so the emission peaks at 0.59 eV. Of that relaxation, 0.12 eV is the correction for the cell's size, mostly for the ions' polarisation beyond it. The motion and its forces are only those within the cell. By the forces that set off that motion, the phonons' mean energy is 31 meV, and so the Huang–Rhys factor is 26. That makes the band 0.38 eV wide at half its height in the cold, and 0.51 eV at 300 K. The two states' parabolas cross 0.11 eV up, which is the classical barrier to capture without light. Any error in HSE06's gap passes into these energies. Stiff modes rule the phonons' mean energy, so the Huang–Rhys factor is a lower bound. In our tests of an earlier version of this method in GaN, emission peaks were 0.15 to 0.9 eV too low, or 4 to 26% of its gap.", "With the Fermi level less than 0.86 eV above the valence-band top its energy is below zero, so it would form until it had pushed the Fermi level back.", "The charge +1 is stable by only 0.01 eV, which is within this method's error, so it may not be stable at all.", "The chemical potentials rest on energies at 0 K in r²SCAN+rVV10, by our DFT code, of the elements, the host and any competing phases, each relaxed within its symmetry and searched for lower magnetic states in small cells. Those phases were picked from lists of known and predicted crystals by earlier calculations and learned potentials' estimates, so one may have been missed. Unmeasured cells that seem to be only the host with a little of the guest weren't counted."], "on HSE06": ["Our DFT code then relaxed the perfect cell and three of the defect's structures in HSE06, on the same lattice but without dispersion forces. The perfect cell's atoms hardly moved. The valence-band top and the gap of 2.23 eV are HSE06's by our DFT code for the crystal's own cell, whose atoms were relaxed likewise, but on a k-mesh and with its symmetry kept. That hardly changed the gap.", "At each structure's end our DFT code searched for a lower electronic state, with the net spin free. The atoms were held in that search, so it can miss a state that is lower only once they have moved. For the states that count it found none more than 0.03 eV lower.", "With r²SCAN+rVV10, VASP also relaxed the states that are stable or nearly so in a larger supercell, of 96 atoms whose images lie 13.5 Å apart, and corrected them likewise. That changed their energies by +0.01 eV at +2, +0.01 eV at +1 and −0.02 eV at 0. HSE06 wasn't run in that cell, and its energies at those charges are given the same changes. Any other charge takes the change of the nearest one that was repeated.", "As the Fermi level rises through the gap, the defect's charge goes from +2 to 0. (+2/0) lies 1.50 eV above the valence-band top and 0.73 eV below the conduction-band bottom. It takes more than one electron at once, but there the charge +1 lies 0.07 eV higher, so near that a negative U isn't shown. No negative state was found to be stable in the gap.", "Counting from the valence-band top, the study from r²SCAN+rVV10's energies, in the same gap, has (+2/+1) at 1.40 eV; (+1/0) at 1.42 eV.", "At a charge of +2, it has 4 S at 2.26 Å, where Cd had 4 S at 2.53 Å. At a charge of 0, it has 4 S at 2.58 to 2.60 Å, where Cd had 4 S at 2.53 Å.", "The defect's own relaxation in HSE06 gained 0.00 eV at +2, 0.01 eV at +1 and 0.00 eV at 0.", "The following capture's numbers are only for information, and aren't settled, since one of its two states isn't counted as stable. At a charge of 0 the defect can capture a hole from the valence-band top, which frees 1.43 eV. The atoms then move, by 2.6 amu^½ Å in mass-weighted distance, and give 0.60 eV to phonons, so the emission peaks at 0.82 eV. Of that relaxation, 0.12 eV is the correction for the cell's size, mostly for the ions' polarisation beyond it. The motion and its forces are only those within the cell. By the forces that set off that motion, the phonons' mean energy is 29 meV, and so the Huang–Rhys factor is 21. That makes the band 0.31 eV wide at half its height in the cold, and 0.44 eV at 300 K. The two states' parabolas cross 0.28 eV up, which is the classical barrier to capture without light. Any error in HSE06's gap passes into these energies. This capture is at the level (+1/0), 1.43 eV above the valence-band top and 0.80 eV below the conduction-band bottom. That isn't among the levels above, since the state at a charge of +1 misses being stable by 0.07 eV where it comes nearest. In that state, with one unpaired electron and 80% of the atoms' spin on one Ge and four S, it has 4 S at 2.42 Å, where Cd had 4 S at 2.53 Å."], "on DD-RSH-CAM": ["Our DFT code then relaxed the perfect cell and three of the defect's structures in DD-RSH-CAM, on the same lattice but without dispersion forces. The perfect cell's atoms hardly moved. The valence-band top and the gap of 2.81 eV are DD-RSH-CAM's by our DFT code for the crystal's own cell, whose atoms were relaxed likewise, but on a k-mesh and with its symmetry kept. That hardly changed the gap. DD-RSH-CAM's share of exact exchange falls from 100% at short range to 18% at long range, which is the inverse of the crystal's electronic permittivity, and is half way between at 0.4 Å.", "At each structure's end our DFT code searched for a lower electronic state, with the net spin free. The atoms were held in that search, so it can miss a state that is lower only once they have moved. For the states that count it found none more than 0.03 eV lower.", "With r²SCAN+rVV10, VASP also relaxed the states that are stable or nearly so in a larger supercell, of 96 atoms whose images lie 13.5 Å apart, and corrected them likewise. That changed their energies by +0.01 eV at +2, +0.01 eV at +1 and −0.02 eV at 0. DD-RSH-CAM wasn't run in that cell, and its energies at those charges are given the same changes. Any other charge takes the change of the nearest one that was repeated.", "As the Fermi level rises through the gap, the defect's charge goes from +2 to 0. (+2/0) lies 1.99 eV above the valence-band top and 0.82 eV below the conduction-band bottom. It takes more than one electron at once, but there the charge +1 lies 0.08 eV higher, so near that a negative U isn't shown. No negative state was found to be stable in the gap.", "Counting from the valence-band top, the study from r²SCAN+rVV10's energies, in HSE06's gap of 2.2 eV, has (+2/+1) at 1.40 eV; (+1/0) at 1.42 eV. That puts (+2/+1) 0.82 eV and (+1/0) 0.81 eV below HSE06's conduction-band bottom.", "At a charge of +2, it has 4 S at 2.25 Å, where Cd had 4 S at 2.53 Å. At a charge of 0, it has 4 S at 2.58 to 2.60 Å, where Cd had 4 S at 2.53 Å.", "The defect's own relaxation in DD-RSH-CAM gained 0.01 eV at +2, 0.02 eV at +1 and 0.00 eV at 0.", "The following capture's numbers are only for information, and aren't settled, since one of its two states isn't counted as stable. At a charge of 0 the defect can capture a hole from the valence-band top, which frees 1.91 eV. The atoms then move, by 2.7 amu^½ Å in mass-weighted distance, and give 0.68 eV to phonons, so the emission peaks at 1.23 eV. Of that relaxation, 0.12 eV is the correction for the cell's size, mostly for the ions' polarisation beyond it. The motion and its forces are only those within the cell. By the forces that set off that motion, the phonons' mean energy is 29 meV, and so the Huang–Rhys factor is 23. That makes the band 0.33 eV wide at half its height in the cold, and 0.46 eV at 300 K. The two states' parabolas cross 0.56 eV up, which is the classical barrier to capture without light. Any error in DD-RSH-CAM's gap passes into these energies. This capture is at the level (+1/0), 1.91 eV above the valence-band top and 0.90 eV below the conduction-band bottom. That isn't among the levels above, since the state at a charge of +1 misses being stable by 0.08 eV where it comes nearest. In that state, with one unpaired electron and 80% of the atoms' spin on one Ge and four S, it has 4 S at 2.40 Å, where Cd had 4 S at 2.53 Å."]}, "run_times": ["HSE06 single point, with a search for lower states, in our DFT code, 2 runs (48 atoms): 130 to 164 s each on 8 vCPUs (AMD EPYC).", "HSE06 relaxation, with a search for lower states, in our DFT code, 4 runs (48 atoms): 53 to 260 s each on 8 vCPUs (AMD EPYC).", "HSE06 band edges of the host in our DFT code (4 atoms): 5 s on 16 vCPUs (AMD EPYC).", "HSE06 relaxation of the host's own cell in our DFT code (4 atoms): 7 s on 8 vCPUs (AMD EPYC).", "DD-RSH-CAM single point, with a search for lower states, in our DFT code, 2 runs (48 atoms): 164 to 169 s each on 8 vCPUs (AMD EPYC).", "DD-RSH-CAM relaxation, with a search for lower states, in our DFT code, 4 runs (48 atoms): 79 to 598 s each on 8 vCPUs (AMD EPYC, Intel Xeon).", "DD-RSH-CAM band edges of the host in our DFT code (4 atoms): 6 s on 16 vCPUs (AMD EPYC).", "DD-RSH-CAM relaxation of the host's own cell in our DFT code (4 atoms): 24 s on 8 vCPUs (Intel Xeon).", "HSE06 single point of a reference in our DFT code, 2 runs (2 atoms): 16 to 17 s each on 8 vCPUs (AMD EPYC).", "r²SCAN+rVV10 single point, with a search for lower states, in our DFT code, 4 runs (48 atoms): 30 to 81 s each on 8 vCPUs (AMD EPYC, Intel Xeon).", "r²SCAN+rVV10 single point of a reference in our DFT code, 2 runs (2 atoms): 4 to 8 s each on 8 vCPUs (AMD EPYC, Intel Xeon).", "G₀W₀ of the host in our DFT code (4 atoms): 8 s on 16 vCPUs (AMD EPYC).", "G₀W₀ of a doped supercell in our DFT code, 2 runs (48 atoms): 43 to 219 s each on 16 vCPUs (AMD EPYC)."]}